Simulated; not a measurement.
{"formula": "Sr6Y2Al4O15", "space_group": "C2", "property": "Pockels effect", "method": {"name": "r²SCAN perturbation theory for χ⁽²⁾, the Raman tensors, the Born charges and the vibrations at Γ, in a clamped cell at 0 K and at low optical frequency", "program": "The DFT code, with our own scripts for combining those by Veithen, Gonze and Ghosez's formula", "known_error": "In our tests on ten bulk crystals with gaps over 1.5 eV in r²SCAN, a main entry was typically 16% from the measured one and 0.6 to 1.3 times it, but three or four times off against films of AlN and GaN, and other entries were rougher."}, "notes": ["r is in Voigt's notation, with x, y and z along a, b and c. Symmetry gives the entries that aren't listed, and all change sign in the inverted crystal.", "Each largest value is over all polarisations of the light and directions of the field. The field's sense, which isn't given, is the one that makes r positive, and its parts' signs follow that.", "A field E changes the refractive index n by −n³rE/2.", "The electrons' and the ions' parts are given for the six largest entries only.", "The remaining notes are on the crystal's structure and ground state.", "The gap in r²SCAN is typically 20 to 30% too narrow, by our tests."], "values": {"largest_r_pm_per_V": 1.94, "largest_n3r_pm_per_V": 11.3, "largest_n3r_over_the_permittivity_along_the_field_pm_per_V": 0.53, "of_the_largest_r": {"light_polarised": "along b", "field": "along b", "electrons_part_pm_per_V": 0.21, "ions_part_pm_per_V": 1.73, "clamped_permittivity_along_the_field": 21.1, "vibrations_that_give_most": [{"frequency_cm-1": 116, "part_pm_per_V": 0.52, "kinetic_energy": "46% on Sr and 41% on O"}, {"frequency_cm-1": 94, "part_pm_per_V": 0.4, "kinetic_energy": "66% on Sr and 29% on O"}, {"frequency_cm-1": 59, "part_pm_per_V": 0.33, "kinetic_energy": "91% on Sr"}]}, "r_pm_per_V": {"r22": 1.94, "r41": 0.45, "r32": -0.43, "r61": -0.38, "r12": 0.32, "r52": -0.16, "r63": -0.14, "r43": 0.12}, "electrons_parts_pm_per_V": {"r22": 0.21, "r41": 0.0, "r32": -0.08, "r61": 0.01, "r12": 0.01, "r52": 0.0}, "ions_parts_pm_per_V": {"r22": 1.73, "r41": 0.44, "r32": -0.35, "r61": -0.39, "r12": 0.31, "r52": -0.16}, "refractive_indices_for_light_polarised": {"along b": 1.798, "at θ = 35° from z and φ = 0° from x": 1.809, "at θ = 55° from z and φ = 180° from x": 1.817}}, "structure": {"cell": {"a": 17.579, "b": 5.732, "c": 7.698, "beta": 90.75}, "sites": [["Sr", "2a", 0, 0, 0], ["Sr", "2b", 0, 0.9354, 0.5], ["Sr", "4c", 0.1591, 0.5645, 0.9672], ["Sr", "4c", 0.1733, 0.5452, 0.5043], ["Y", "4c", 0.157, 0.0405, 0.2463], ["Al", "4c", 0.013, 0.5006, 0.2267], ["Al", "4c", 0.1907, 0.0522, 0.7561], ["O", "2a", 0, 0.5041, 0], ["O", "4c", 0.0432, 0.216, 0.272], ["O", "4c", 0.0706, 0.6139, 0.6918], ["O", "4c", 0.0883, 0.7041, 0.2589], ["O", "4c", 0.1371, 0.0327, 0.9482], ["O", "4c", 0.1591, 0.0401, 0.5372], ["O", "4c", 0.2399, 0.3199, 0.7668], ["O", "4c", 0.2394, 0.3292, 0.227]], "relaxed_in": "r²SCAN", "starting_structure": "a calculated one from the Materials Project"}, "ground_state": {"method": "r²SCAN", "program": "dft", "energy_above_hull_meV_per_atom": 0, "magnetic_order": "none"}, "notes_on_the_results": {"notes": ["The electrons' response keeps r²SCAN's own gap, which is about 4.8 eV on its k-mesh, though a mesh can miss the band edges. The cell is clamped, as above its acoustic resonances, so the part that a piezoelectric strain adds is left out.", "The product n³r is largest for about the same light and field as r.", "The ratio of n³r to the clamped permittivity along the field is largest for about the same light and field as r."]}, "run_times": {"this_property": ["r²SCAN DFPT Raman tensors and χ⁽²⁾ with their ground state (27 atoms, 18 k-points, 48-point k-mesh for the density and further k-points of its own for the field's response): 3.1 min on 16 vCPUs (AMD EPYC).", "r²SCAN DFPT Γ-point phonons, permittivity and Born charges with their ground state (27 atoms, 24 k-points, further k-points of its own for the field's response): 1.9 min on 16 vCPUs (AMD EPYC).", "Together these used 81 vCPU-minutes."]}}